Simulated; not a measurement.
{"formula": "Li2NiAl8", "space_group": "P4/mmm", "property": "Bader charges", "method": {"name": "r²SCAN, with Bader's analysis of the density", "program": "our DFT code", "known_error": "In our tests on over 100 crystals, our DFT code's and VASP's mean charges of an element differed by 0.01 e in the median, and by about 0.3 e at most, in perchlorates, where our DFT code's match a calculation with all the electrons."}, "notes": ["Sites are numbered by element in the order of the structure's list, and are given only where an element's atoms differ by 0.05 e or more.", "A Bader charge is not an oxidation state: in a salt it's usually smaller, and in an alloy it also counts how the atoms share the space.", "Our own script averages the atoms' charges, and gives any maximum of the density on a bond between two like atoms of a non-metal or metalloid to those atoms.", "Electrons between the atoms, as in an electride, count as an atom's unless the density has a maximum there."], "structure": {"cell": {"a": 4.054, "c": 10.468}, "sites": [["Li", "2g", 0, 0, 0.3104], ["Ni", "1a", 0, 0, 0], ["Al", "2e", 0, 0.5, 0.5], ["Al", "2h", 0.5, 0.5, 0.311], ["Al", "4i", 0, 0.5, 0.1278]], "relaxed_in": "r²SCAN", "starting_structure": "a calculated one from the Alexandria database"}, "values": {"mean_charges_e": {"Li": 0.85, "Ni": -3.86, "Al": 0.27}, "charges_of_unlike_sites_e": {"Al1": -0.2, "Al2": -0.56, "Al3": 0.92}, "mean_basin_volumes_Å3": {"Li": 3.3, "Ni": 30.1, "Al": 16.9}}, "ground_state": {"method": "r²SCAN", "program": "our DFT code", "energy_above_hull_meV_per_atom": 10, "magnetic_order": "none"}, "run_times": {"this_property": ["Our DFT code, r²SCAN single point with Bader charges (11 atoms, 486 k-points): 17 s on 4 vCPUs (Intel Xeon)."]}}